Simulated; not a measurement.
{"series": "Capture at the levels of Hf_i in silicon", "what_changes": "the charge", "about": "These values are gathered from the members' own records, and the series may have further members that aren't given here. A pair of members is compared in the methods that have both. The methods disagree on it if two put it in opposite orders, each by more than any stated margin, and it's otherwise too close to tell if one is within that margin. Signs are counted likewise. A percentage is null where the mean size is within the margin. Agreement between methods doesn't show that they're right.", "quantities": [{"quantity": "the level above the valence band, in eV", "methods_and_checks": ["DFT, in supercells of 120 to 224 sites, with the screened hybrid HSE06, r²SCAN with 1/ε∞ of exact exchange (DD-r²SCAN), the middle-range hybrid HISS and plain r²SCAN. Each has its own band edges and its own curves, along the line between the two charges' minima. A small v is a vacancy. HSE06's levels passed their lab check, missing 55 measured ones, mostly in Si, Ge and GaN, by 0.13 eV on average (10% of the gap), while HISS's and r²SCAN's failed it. HSE06's differences within a host missed by 0.14 eV, nearly their own mean size, its only three in oxides were about 0.4 eV too shallow, and no gate oxide or silicon nitride was checked."], "members": [{"member": "(+2/+1)", "note": "Its own record has further notes.", "HSE06": 0.34, "DD-r²SCAN": 0.29, "HISS": 0.54, "r²SCAN": 0.09}, {"member": "(+1/0)", "note": "Its own record has further notes.", "HSE06": 0.88, "DD-r²SCAN": 0.85, "HISS": 1.16, "r²SCAN": 0.57}], "agreement": {"margin": 0.03, "all methods": {"on_each_member's_sign": {"disagree": 0}, "on_each_pair's_order": {"disagree": 0}}, "DD-r²SCAN against HSE06": {"on_each_member's_sign": {"disagree": 0}, "on_each_pair's_order": {"disagree": 0}, "mean_difference": -0.04, "mean_absolute_difference_as_percent_of_the_mean_size": 6.6, "mean_absolute_difference_in_changes_between_members_as_percent_of_their_mean_size": 3.7}, "HISS against HSE06": {"on_each_member's_sign": {"disagree": 0}, "on_each_pair's_order": {"disagree": 0}, "mean_absolute_difference_as_percent_of_the_mean_size": 39.3, "mean_absolute_difference_in_changes_between_members_as_percent_of_their_mean_size": 14.8}, "r²SCAN against HSE06": {"on_each_member's_sign": {"disagree": 0}, "on_each_pair's_order": {"disagree": 0}, "mean_difference": -0.28, "mean_absolute_difference_as_percent_of_the_mean_size": 45.9, "mean_absolute_difference_in_changes_between_members_as_percent_of_their_mean_size": 11.1}}}, {"quantity": "the mean of the two charges' relaxation energies, in eV", "methods_and_checks": ["DFT, in supercells of 120 to 224 sites, with the screened hybrid HSE06, r²SCAN with 1/ε∞ of exact exchange (DD-r²SCAN), the middle-range hybrid HISS and plain r²SCAN. Each has its own band edges and its own curves, along the line between the two charges' minima. A small v is a vacancy. These missed their lab check: 20 in HSE06, mostly in GaN, were too large by 0.17 eV on average (53% of their mean), as an offset and not a factor, though changes within a host were good to 28%."], "members": [{"member": "(+2/+1)", "note": "Its own record has further notes.", "HSE06": 0.08, "DD-r²SCAN": 0.08, "HISS": 0.08, "r²SCAN": 0.07}, {"member": "(+1/0)", "note": "Its own record has further notes.", "HSE06": 0.06, "DD-r²SCAN": 0.05, "HISS": 0.06, "r²SCAN": 0.05}], "agreement": {"margin": 0.03, "all methods": {"on_each_member's_sign": {"disagree": 0}, "on_each_pair's_order": {"agree": 0, "disagree": 0}}, "DD-r²SCAN against HSE06": {"on_each_member's_sign": {"disagree": 0}, "on_each_pair's_order": {"agree": 0, "disagree": 0}, "mean_difference": -0.005, "mean_absolute_difference_as_percent_of_the_mean_size": 7.1, "mean_absolute_difference_in_changes_between_members_as_percent_of_their_mean_size": null}, "HISS against HSE06": {"on_each_member's_sign": {"disagree": 0}, "on_each_pair's_order": {"agree": 0, "disagree": 0}, "mean_difference": 0.0, "mean_absolute_difference_as_percent_of_the_mean_size": 0.0, "mean_absolute_difference_in_changes_between_members_as_percent_of_their_mean_size": null}, "r²SCAN against HSE06": {"on_each_member's_sign": {"disagree": 0}, "on_each_pair's_order": {"agree": 0, "disagree": 0}, "mean_difference": -0.01, "mean_absolute_difference_as_percent_of_the_mean_size": 14.3, "mean_absolute_difference_in_changes_between_members_as_percent_of_their_mean_size": null}}}, {"quantity": "the classical barrier to capturing a hole, in eV, where the level is in the gap and the curves give one under 2.5", "methods_and_checks": ["DFT, in supercells of 120 to 224 sites, with the screened hybrid HSE06, r²SCAN with 1/ε∞ of exact exchange (DD-r²SCAN), the middle-range hybrid HISS and plain r²SCAN. Each has its own band edges and its own curves, along the line between the two charges' minima. A small v is a vacancy. These missed their lab check: half of 16 in HSE06 were 0.12 to 2.3 eV where the measured activation energy is under 0.09, so a high one doesn't show that the real capture is slow."], "members": [{"member": "(+2/+1)", "note": "Its own record has further notes. HSE06's, DD-r²SCAN's, HISS's and r²SCAN's rest on an extended curve.", "r²SCAN": 0.0}, {"member": "(+1/0)", "note": "Its own record has further notes."}]}]}